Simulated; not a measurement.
{"formula": "CrCuAl2", "space_group": "P4/mmm", "property": "optical response and colour of a metal", "method": {"name": "r²SCAN", "program": "dft", "known_error": "In our tests on 21 metals, its reflectance near 633 nm missed the measured one by 4 percentage points in the median, but by 19 to 28 in copper, TiN and AuAl₂, and in an earlier test by 38 in VN."}, "notes": ["The spectrum is that of independent particles, without local fields or spin–orbit coupling. The free electrons' damping isn't calculated, but taken as 0.1 eV. The transitions between bands are smeared by 0.1 eV, and their lifetimes, which would smooth peaks and dips, are left out.", "A reflectance is a flat surface's at normal incidence, and the colour is that of its mirror reflection in daylight. They and ε are means over polarisations. The film is free-standing and has that mean ε, and the sunlight is AM1.5G. The sphere is far smaller than the wavelength, and a value for a range is a mean over photon energy.", "r²SCAN puts the filled d bands of Cu too high, so any transitions from them begin too low, in a true metal by some tenths of an eV. These are the figures of the magnetic order that is given, and can change much with that order. The plasma energy and colour can be far off if the moments are false.", "The lowest plasmon is taken as the first energy at which ε₁ rises through zero with an ε₂ under 2, or under 5 if that zero is sharp. The strongest peak of energy loss can lie far higher. Over 8 eV ε₁ often grazes zero, so the plasmon can be many eV wide, and another zero could have counted. Its energy hasn't been tested against measurement.", "The remaining notes are on the crystal's structure and ground state.", "r²SCAN puts the magnetic metals Cr, Fe and Co too low in energy beside many of their compounds, so one that has been made can seem unstable, most of all where that element is among its competing phases.", "r²SCAN can give a metal moments that are too large, or that the real one lacks, and can choose the wrong order."], "caution": "The crystal's structure or ground state is in some doubt; see the notes after the results.", "structure": {"cell": {"a": 4.058, "c": 3.295}, "sites": [["Cr", "1a", 0, 0, 0], ["Cu", "1c", 0.5, 0.5, 0], ["Al", "2e", 0, 0.5, 0.5]], "relaxed_in": "r²SCAN", "starting_structure": "a calculated one from the Alexandria database"}, "values": {"unscreened_plasma_energy_of_free_electrons_eV": 3.69, "least_unscreened_plasma_energy_over_polarisations_eV": 3.62, "polarisation_of_plasmon_and_onset": "none, as they are those of the mean ε", "lowest_plasmon_eV": 17.54, "interband_onset_eV": null, "reflectance_percent": {"450 nm": 47, "550 nm": 49, "633 nm": 52, "650 nm": 53}, "permittivity_at_633_nm": {"ε1": 2.0, "ε2": 20}, "interband_ε2": {"0.5 eV": 54, "0.75 eV": 37, "1 eV": 23, "1.25 eV": 22, "1.5 eV": 20, "2 eV": 19, "3 eV": 14, "5 eV": 12}, "colour_CIELAB": {"L*": 76, "a*": 0, "b*": 2, "C*": 2}, "sunlight_absorbed_by_an_opaque_piece_percent": 46, "daylight_through_a_10_nm_film_percent": 24, "width_of_hyperbolic_range_eV": 0.0, "absorption_of_a_small_sphere_in_water_um2_per_um3": {"400 to 700 nm": 13, "700 to 1350 nm": 5.7}, "mean_interband_ε2_from_800_to_2500_nm": 29}, "ground_state": {"method": "r²SCAN", "program": "dft", "energy_above_hull_meV_per_atom": 55, "magnetic_order": "antiferromagnetic"}, "notes_on_the_results": {"notes": ["The free electrons' plasma energy is 3.69 eV (3.6 across c and 3.8 along c). The mean ε₁ first rises through zero at 1.03 eV, but with an ε₂ of 24 that is too damped to count as a plasmon. The lowest zero that is sharp, or has little loss, is the plasmon at 17.54 eV.", "The mean ε₂ of the transitions between bands is already over 1 at 0.3 eV, the lowest energy that is looked at, so no onset is given. A clear window, in which it stays under 1 just above the plasmon, is looked for only where the plasmon lies under 5 eV.", "At 633 nm, depending on the polarisation, it reflects 50% across c and 56% along c, a contrast of 5 points by the unrounded values.", "The absorption of a small sphere of it in water has no strong, clear peak between 0.5 and 5 eV, but rises to 47 μm² per μm³ by 5 eV. The sphere's plasmon needs ε₁ near −3.5 and a small ε₂.", "From 3.74 eV to 4.84 eV, ε₁ is negative for one polarisation and positive for another, and that is the widest of several such stretches. But to count as hyperbolic it has to be larger in size than ε₂ in both, and no such range is 0.05 eV wide. Within that stretch it comes nearest at 4.12 eV, where ε is 1.7 + 12i across c and −5.2 + 12i along c.", "The remaining notes are on the crystal's structure and ground state.", "The crystal's relaxation moved far from the starting structure.", "The crystal's relaxation began in space group Cmmm with 4 atoms in the primitive cell, and ended within 0.03 Å of the higher symmetry of space group P4/mmm."]}, "run_times": {"this_property": ["r²SCAN single point with independent-particle optics (8 atoms, 810 k-points, 405-point k-mesh for the optics, 86 bands, k·p interpolation between the k-points, spin-polarised): 2.6 min on 4 vCPUs (Intel Xeon)."]}}